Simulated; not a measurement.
{"formula": "BaPbF4", "space_group": "P4/mmm", "property": "electric field gradients and quadrupole couplings", "method": {"name": "r²SCAN", "program": "dft", "known_error": "In our tests on 74 crystals, 83 quadrupole couplings of various elements lay typically 10% from the measured ones, and within 25% four times in five, though small ones can be far off."}, "notes": ["The gradients are for atoms at rest. Vzz is the tensor's principal value of largest size. A coupling is the size of eQVzz/h, for the isotope's tabulated quadrupole moment Q (Stone, IAEA, INDC(NDS)-0833, 2021).", "Spin–orbit coupling is left out, which can move the gradients at and beside Pb. In our tests it moved some heavy elements' by next to nothing, and Bi's in Bi₂Se₃ by over half.", "We haven't compared a gradient at Pb with measurement, so the known error doesn't cover it.", "The remaining notes are on the crystal's structure and ground state.", "Without spin–orbit coupling, the gap in r²SCAN of a halide of Tl or Pb is typically about 10% too narrow.", "With spin–orbit coupling a gap in r²SCAN is usually too narrow, so it needn't be nearer the real one than the gap without."], "structure": {"cell": {"a": 4.283, "c": 6.056}, "sites": [["Ba", "1a", 0, 0, 0], ["Pb", "1d", 0.5, 0.5, 0.5], ["F", "4i", 0, 0.5, 0.2601]], "relaxed_in": "r²SCAN", "starting_structure": "a calculated one, made by putting other elements into a structure from the Materials Project or the Crystallography Open Database and relaxing it with the learned potential PET-OMat"}, "values": {"sites": {"Ba": {"Vzz_1e21_V_per_m2": -4.24, "asymmetry": 0.0, "Vzz_axis": "along c", "isotope": "137Ba", "quadrupole_coupling_size_MHz": 24.2, "highest_NQR_line_MHz": 12.1}, "Pb": {"Vzz_1e21_V_per_m2": 2.9, "asymmetry": 0.0}, "F": {"Vzz_1e21_V_per_m2": 2.26, "asymmetry": 0.79}}}, "ground_state": {"method": "r²SCAN", "program": "dft", "energy_above_hull_meV_per_atom": 7, "magnetic_order": "none"}, "run_times": {"this_property": ["r²SCAN single point with electric field gradients (6 atoms, 360 k-points): 9 s on 4 vCPUs (Intel Xeon)."]}}